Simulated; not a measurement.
{"formula": "CsI", "space_group": "Pm-3m", "property": "sound speeds, the Debye temperature, and rough estimates of the thermal conductivity", "method": {"name": "Christoffel's equation for sound, starting from the crystal as relaxed in r²SCAN+D4", "program": "dft", "run_in": "r²SCAN+D4", "by_quantity": ["Debye temperature, longitudinal speed of sound, transverse speed of sound: r²SCAN+D4, from the elastic constants"], "in_general": "The elastic constants, from strained cells in the ground state's own method, give the speeds and the Debye temperature. Cahill's model gives the conductivity of a glass, and Slack's formula a rough one for the crystal, with no scattering calculated and the anharmonicity guessed from Poisson's ratio. In our test on 51 measured crystals, with r²SCAN's elastic constants, Slack's was typically off by a factor of 2.6, either way. The ground state's own program gives the stresses. Our own scripts fit the elastic constants to them, and apply the published formulas."}, "values": {"longitudinal_sound_speed_of_a_polycrystal_in_km/s": 2.29, "shear_sound_speed_of_a_polycrystal_in_km/s": 1.34, "Debye_mean_of_the_sound_speeds_in_km/s": 1.48, "highest_sound_speed_in_any_direction_in_km/s": 2.37, "lowest_sound_speed_in_any_direction_in_km/s": 1.28, "acoustic_impedance_of_a_polycrystal_in_MRayl": 10.3, "Debye_temperature_from_the_elastic_constants_in_K": 121, "least_lattice_thermal_conductivity_at_300_K_by_Cahill's_model_in_W/(m_K)": 0.21, "lattice_thermal_conductivity_at_300_K_by_Slack's_formula_in_W/(m_K)": 2.7}, "structure": {"cell": {"a": 4.583}, "sites": [["Cs", "1a", 0, 0, 0], ["I", "1b", 0.5, 0.5, 0.5]], "relaxed_in": "r²SCAN+D4", "starting_structure": "a measured one from the Crystallography Open Database"}, "notes_on_the_results": {"notes": ["Sound, from the elastic constants by the DFT code's r²SCAN+D4: in a polycrystal 2.29 km/s lengthwise and 1.34 in shear, from a bulk modulus of 12.9 GPa, a shear modulus of 8.0 GPa and a density of 4.48 g/cm³. Its acoustic impedance is 10.3 MRayl.", "The three waves' speeds in km/s are 2.37, 1.28 and 1.28 along a. Over all directions they range from 1.28 to 2.37.", "Debye temperature: 121 K, from a mean speed of 1.48 km/s, which is over the single crystal's directions and weights the slowest waves most.", "Cahill's model gives 0.21 W/(m K) at 300 K for the conductivity that its lattice would have as a glass, which is roughly the least that it could have.", "Slack's formula gives 2.7 W/(m K) at 300 K, for 2 atoms in the primitive cell and a Grüneisen parameter of 1.46, which is only guessed from Poisson's ratio, 0.24. No scattering of phonons was calculated.", "A scan of these strained cells with the program dftd4 found no sharp step in D4."]}, "run_times": {"this_calculation": ["r²SCAN+D4 relaxation in a fixed cell for the elastic constants, 3 runs (2 atoms, 256 k-points, 1 step): 2 to 6 s each on 4 vCPUs, summing to 12 s.", "dftd4, D4 dispersion coefficients under strain (2 atoms): 1 s on 4 vCPUs (AMD EPYC).", "Together these used 52 vCPU-seconds."]}}